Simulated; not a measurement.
{"material": "amorphous Ca₀.₆Al₀.₄O₁.₂ on GaN", "family": "amorphous insulators on GaN and silicon carbide", "design": {"channel": "GaN", "host": "Ca", "guest": "Al", "share": 0.4, "nitrogen": 0}, "what": "one cell of amorphous Ca₀.₆Al₀.₄O₁.₂", "formula": "Al22Ca33O66", "method": "Quenched from the melt with the learned potential PET-MAD, which also gave the vibrations, and relaxed with its cell in r²SCAN (our DFT code). The gap with vibrations is from one snapshot, so its difference from the gap at rest is noisy. A gap is at Γ. It passes over one filled level for every 20 anions, and up to as many empty ones that are spread over fewer than ten atoms. Our DFT code is version 0.2.0, and VASP is version 6.6.1, in our patched build r10. PET-MAD gives forces in two ways, as the gradient of its energy and by a quicker direct prediction, which needn't agree with it. This cell was quenched with the gradient, and the glasses in the method's own check against measurements with the direct forces. The optical permittivity is from r²SCAN in VASP.", "check_against_measurements": {"summary": "Barriers for holes were compared with 18 photoemission values from three groups, mostly of simple oxides on GaN. A change of insulator within one group's values was 0.63 eV off, against 1.03 eV for predicting no change, but among the metal oxides alone it was hardly better than predicting no change. Barriers for electrons failed the same check (1.6 eV off, no better than no change), and oxynitrides, the interface's own dipole and the other properties are unchecked.", "properties": {"barrier for holes": {"bar": "missed, with an error in a change of 0.63 eV, where 0.5 was allowed and predicting no change gives 1.03", "least_change_taken_as_resolved": "0.65 eV"}}, "failed": {"barrier for electrons": "an error in a change of 1.63 eV, against a bar of 0.50 and 1.60 for predicting no change"}}, "known_limit": "Against 12 measured cases on GaN and SiC, ten of this method's conduction edges were within about 0.8 eV, as often high as low. MgO's was about 3 eV too low, and that of an oxide of Al and Ti 1.5 eV too high. So a change in the barrier for electrons between insulators was no better than predicting none.", "caveats": ["By our own rule, a cell is partly crystallised if its cations' strongest Bragg peak is over half a perfect crystal's. Glassy ones have 0.15 to 0.4 of it, and some lie between.", "The hybrid's gaps of these glasses can miss those of real films by about 2 eV either way. Silica's is 9.9 eV against a measured 8.9 (Afanas'ev and Stesmans, 2000), and MgO's barriers on GaN are 2.3 eV for holes and 0.1 for electrons, against a measured 1.2 and 2.8 (Supardan and colleagues, 2019)."], "quench_ps": 13.8, "partly_crystallised": false, "density_g_cm3": 2.894, "optical_permittivity_zz": 2.928, "gap_ev": {"r2scan": 3.841, "hse06": 4.854, "dielectric_dependent_pbe0": 6.428, "dielectric_dependent_pbe0_with_vibrations": 6.306}, "cations": {"Al": {"anions_around": 4.0, "median_bond_angstrom": 1.768}, "Ca": {"anions_around": 5.667, "median_bond_angstrom": 2.369}}, "largest_force_left_ev_angstrom": 0.041, "structure_from_learned_potential": {"lattice_angstrom": [[11.974, 0.0, 0.0], [0.0, 11.974, 0.0], [0.0, 0.0, 11.974]], "sites_fractional": [["Al", 0.4072, 0.157, 0.6024], ["Ca", 0.063, 0.886, 0.2549], ["O", 0.3126, 0.3655, 0.7607], ["Al", 0.9473, 0.9494, 0.0016], ["O", 0.8284, 0.2226, 0.2338], ["O", 0.2281, 0.4914, 0.9463], ["O", 0.7832, 0.7335, 0.4667], ["Ca", 0.9865, 0.8372, 0.7773], ["Ca", 0.7459, 0.528, 0.4142], ["O", 0.0636, 0.1908, 0.2043], ["Ca", 0.8038, 0.9232, 0.5228], ["O", 0.7063, 0.1167, 0.8564], ["Al", 0.5788, 0.8706, 0.1699], ["O", 0.6292, 0.7716, 0.0747], ["O", 0.5488, 0.6766, 0.6121], ["O", 0.6872, 0.2744, 0.0821], ["Al", 0.9156, 0.1705, 0.5135], ["Ca", 0.5976, 0.7836, 0.4253], ["O", 0.8357, 0.8988, 0.699], ["Ca", 0.8009, 0.451, 0.114], ["O", 0.6326, 0.4777, 0.9898], ["O", 0.5151, 0.0184, 0.7867], ["O", 0.8328, 0.9888, 0.0871], ["O", 0.3279, 0.0741, 0.2092], ["Ca", 0.2665, 0.3764, 0.5294], ["Ca", 0.414, 0.2273, 0.2709], ["O", 0.443, 0.8657, 0.2324], ["O", 0.0948, 0.4235, 0.6134], ["Al", 0.248, 0.4165, 0.2903], ["O", 0.3883, 0.7227, 0.4427], ["O", 0.6044, 0.1856, 0.303], ["Al", 0.7728, 0.3727, 0.6115], ["Al", 0.2385, 0.2444, 0.7832], ["Ca", 0.1134, 0.0571, 0.7281], ["O", 0.195, 0.6964, 0.6579], ["Al", 0.9199, 0.7382, 0.4098], ["O", 0.392, 0.4194, 0.3087], ["O", 0.5344, 0.204, 0.6687], ["Ca", 0.1933, 0.6816, 0.4712], ["Ca", 0.2468, 0.5521, 0.773], ["O", 0.3948, 0.8397, 0.6977], ["O", 0.1335, 0.0436, 0.383], ["O", 0.1814, 0.9164, 0.574], ["Al", 0.2423, 0.8311, 0.6805], ["O", 0.9492, 0.4289, 0.2538], ["Al", 0.0713, 0.9689, 0.4935], ["O", 0.6803, 0.881, 0.275], ["Ca", 0.6351, 0.9275, 0.9225], ["O", 0.291, 0.1392, 0.6928], ["O", 0.8555, 0.6627, 0.7902], ["O", 0.2018, 0.8112, 0.3335], ["O", 0.6803, 0.4225, 0.2615], ["Ca", 0.5219, 0.3946, 0.439], ["Ca", 0.5309, 0.6449, 0.9672], ["O", 0.4673, 0.3381, 0.1036], ["Al", 0.0076, 0.3398, 0.6984], ["O", 0.9721, 0.8772, 0.4363], ["O", 0.1808, 0.6754, 0.1174], ["O", 0.0707, 0.6732, 0.863], ["Al", 0.5797, 0.338, 0.0093], ["Al", 0.2564, 0.5574, 0.0727], ["Al", 0.3989, 0.9729, 0.1326], ["Ca", 0.3138, 0.9441, 0.4], ["O", 0.4249, 0.6048, 0.8075], ["Ca", 0.1738, 0.8057, 0.9811], ["Al", 0.6911, 0.2793, 0.2324], ["O", 0.5401, 0.9859, 0.0826], ["O", 0.4109, 0.2453, 0.4873], ["Ca", 0.333, 0.7151, 0.2493], ["O", 0.8574, 0.4807, 0.5614], ["O", 0.6217, 0.9019, 0.581], ["O", 0.9147, 0.8085, 0.9675], ["O", 0.1882, 0.8984, 0.8013], ["O", 0.932, 0.3163, 0.0508], ["O", 0.689, 0.4046, 0.7248], ["O", 0.0054, 0.6363, 0.4663], ["O", 0.2209, 0.2824, 0.3479], ["O", 0.5666, 0.5843, 0.4006], ["O", 0.6888, 0.3384, 0.498], ["Ca", 0.8451, 0.0768, 0.7429], ["Ca", 0.0088, 0.4371, 0.442], ["O", 0.0063, 0.2413, 0.4274], ["Ca", 0.0428, 0.4378, 0.9619], ["Ca", 0.6209, 0.1625, 0.4913], ["Ca", 0.0575, 0.5871, 0.2331], ["O", 0.9914, 0.0591, 0.5825], ["O", 0.9521, 0.4307, 0.7968], ["Ca", 0.1813, 0.0972, 0.0809], ["Ca", 0.8069, 0.7888, 0.1353], ["O", 0.4339, 0.0228, 0.5487], ["O", 0.8856, 0.2617, 0.6332], ["O", 0.0726, 0.9431, 0.0756], ["O", 0.1829, 0.5117, 0.3801], ["O", 0.524, 0.2728, 0.888], ["Ca", 0.8187, 0.1694, 0.0102], ["O", 0.9652, 0.0217, 0.8736], ["Ca", 0.78, 0.4939, 0.8503], ["Ca", 0.3426, 0.3414, 0.9683], ["Al", 0.4647, 0.6155, 0.5063], ["Al", 0.5019, 0.943, 0.6527], ["O", 0.2005, 0.4476, 0.1565], ["O", 0.8983, 0.5692, 0.0119], ["Ca", 0.4991, 0.4146, 0.727], ["O", 0.5867, 0.7721, 0.8224], ["Al", 0.9549, 0.2905, 0.196], ["O", 0.9322, 0.7335, 0.2619], ["Al", 0.481, 0.7174, 0.7355], ["Al", 0.5758, 0.1606, 0.8036], ["Ca", 0.5156, 0.4979, 0.1996], ["Al", 0.113, 0.1849, 0.3423], ["O", 0.2547, 0.1809, 0.9176], ["O", 0.7972, 0.0997, 0.4643], ["O", 0.4115, 0.4914, 0.5624], ["O", 0.3115, 0.9354, 0.0231], ["O", 0.3957, 0.6005, 0.0977], ["Al", 0.9356, 0.6709, 0.9164], ["Ca", 0.3402, 0.0109, 0.8586], ["O", 0.0935, 0.2396, 0.7594], ["Ca", 0.7203, 0.7477, 0.6831], ["Ca", 0.7594, 0.0529, 0.2682], ["Ca", 0.9865, 0.5828, 0.6626]]}, "structure_after_r2scan": {"lattice_angstrom": [[11.942, -0.087, 0.118], [-0.087, 11.988, -0.147], [0.118, -0.147, 11.916]], "sites_fractional": [["Al", 0.4075, 0.1548, 0.6022], ["Ca", 0.0646, 0.883, 0.2553], ["O", 0.3129, 0.3652, 0.7613], ["Al", 0.9464, 0.9509, 0.0031], ["O", 0.8278, 0.222, 0.2265], ["O", 0.2268, 0.4963, 0.9445], ["O", 0.7835, 0.7326, 0.4702], ["Ca", 0.9844, 0.837, 0.7772], ["Ca", 0.7537, 0.5241, 0.4134], ["O", 0.064, 0.1929, 0.2021], ["Ca", 0.8036, 0.9234, 0.5236], ["O", 0.7052, 0.1204, 0.8549], ["Al", 0.579, 0.8719, 0.1715], ["O", 0.629, 0.7705, 0.0763], ["O", 0.5463, 0.6802, 0.6111], ["O", 0.6868, 0.2755, 0.0784], ["Al", 0.9149, 0.1703, 0.5142], ["Ca", 0.5984, 0.78, 0.4275], ["O", 0.8361, 0.8991, 0.7005], ["Ca", 0.8007, 0.4496, 0.1137], ["O", 0.6296, 0.4771, 0.9925], ["O", 0.514, 0.0203, 0.7862], ["O", 0.8291, 0.9888, 0.0869], ["O", 0.3265, 0.0707, 0.2135], ["Ca", 0.2725, 0.3733, 0.5274], ["Ca", 0.4142, 0.2269, 0.2708], ["O", 0.4407, 0.8678, 0.2327], ["O", 0.0989, 0.4239, 0.6131], ["Al", 0.2521, 0.4172, 0.289], ["O", 0.3889, 0.7093, 0.4389], ["O", 0.6033, 0.1851, 0.3019], ["Al", 0.7749, 0.3719, 0.6104], ["Al", 0.2385, 0.2446, 0.7848], ["Ca", 0.1114, 0.0573, 0.7314], ["O", 0.1914, 0.6974, 0.6576], ["Al", 0.9193, 0.7384, 0.4095], ["O", 0.3946, 0.418, 0.3162], ["O", 0.5351, 0.2028, 0.667], ["Ca", 0.1942, 0.685, 0.4706], ["Ca", 0.246, 0.5513, 0.7699], ["O", 0.3918, 0.8411, 0.6994], ["O", 0.1321, 0.0464, 0.3827], ["O", 0.1762, 0.9182, 0.5787], ["Al", 0.2391, 0.8327, 0.6813], ["O", 0.9488, 0.4297, 0.2552], ["Al", 0.0715, 0.9704, 0.4944], ["O", 0.6788, 0.8818, 0.2775], ["Ca", 0.6361, 0.932, 0.9209], ["O", 0.2907, 0.1367, 0.6943], ["O", 0.8543, 0.6634, 0.7886], ["O", 0.2042, 0.8168, 0.3369], ["O", 0.6791, 0.4198, 0.2622], ["Ca", 0.5298, 0.3895, 0.4378], ["Ca", 0.5315, 0.6455, 0.9676], ["O", 0.4653, 0.3347, 0.107], ["Al", 0.0097, 0.3401, 0.698], ["O", 0.9728, 0.877, 0.4368], ["O", 0.1798, 0.6739, 0.1209], ["O", 0.0699, 0.6685, 0.8633], ["Al", 0.5774, 0.3366, 0.01], ["Al", 0.2582, 0.5586, 0.0732], ["Al", 0.3993, 0.9716, 0.132], ["Ca", 0.3149, 0.9581, 0.3907], ["O", 0.4226, 0.6079, 0.8089], ["Ca", 0.1703, 0.8023, 0.9817], ["Al", 0.6905, 0.2772, 0.2294], ["O", 0.5418, 0.985, 0.0842], ["O", 0.4111, 0.2399, 0.486], ["Ca", 0.3333, 0.7154, 0.2523], ["O", 0.8615, 0.4788, 0.5602], ["O", 0.6225, 0.9027, 0.5811], ["O", 0.9161, 0.8095, 0.9661], ["O", 0.1837, 0.8994, 0.8044], ["O", 0.9346, 0.3196, 0.0483], ["O", 0.6876, 0.4079, 0.7225], ["O", 0.005, 0.6356, 0.4576], ["O", 0.2194, 0.2851, 0.3478], ["O", 0.5741, 0.5796, 0.4027], ["O", 0.6944, 0.333, 0.496], ["Ca", 0.8473, 0.0783, 0.7439], ["Ca", 0.0139, 0.4354, 0.4415], ["O", 0.0037, 0.2417, 0.4262], ["Ca", 0.0409, 0.4464, 0.9583], ["Ca", 0.6215, 0.1588, 0.4893], ["Ca", 0.0559, 0.589, 0.2412], ["O", 0.9897, 0.062, 0.5835], ["O", 0.9507, 0.4329, 0.7955], ["Ca", 0.1825, 0.0947, 0.0813], ["Ca", 0.8061, 0.7864, 0.1335], ["O", 0.4344, 0.0198, 0.5473], ["O", 0.8854, 0.2625, 0.6349], ["O", 0.0703, 0.9429, 0.0773], ["O", 0.1843, 0.5165, 0.3738], ["O", 0.5211, 0.2735, 0.8873], ["Ca", 0.8207, 0.1692, 0.0093], ["O", 0.9632, 0.0243, 0.8768], ["Ca", 0.7778, 0.4941, 0.8512], ["Ca", 0.3351, 0.3449, 0.978], ["Al", 0.467, 0.6095, 0.5061], ["Al", 0.5007, 0.9433, 0.6516], ["O", 0.2147, 0.44, 0.1513], ["O", 0.8906, 0.5725, 0.0104], ["Ca", 0.4985, 0.4128, 0.7296], ["O", 0.5848, 0.7764, 0.8225], ["Al", 0.9563, 0.2923, 0.1927], ["O", 0.9297, 0.7336, 0.2607], ["Al", 0.4783, 0.7204, 0.7369], ["Al", 0.5753, 0.1618, 0.8021], ["Ca", 0.5162, 0.4982, 0.2026], ["Al", 0.1113, 0.186, 0.3404], ["O", 0.2512, 0.1816, 0.9186], ["O", 0.7982, 0.0973, 0.4625], ["O", 0.418, 0.4858, 0.5658], ["O", 0.3116, 0.9349, 0.0222], ["O", 0.3979, 0.6, 0.1005], ["Al", 0.9333, 0.6711, 0.9147], ["Ca", 0.338, 0.0109, 0.8578], ["O", 0.0935, 0.2417, 0.7594], ["Ca", 0.7203, 0.747, 0.6819], ["Ca", 0.7622, 0.0523, 0.2677], ["Ca", 0.9882, 0.5824, 0.6623]]}, "run_times": ["r²SCAN and HSE06 on the channel's crystal in our DFT code (4 atoms): 11 s on 16 vCPUs (Intel Xeon).", "melt and quench of the insulator on the channel with PET-MAD, 10 runs (298 atoms): 1,036 to 2,084 s each on 16 vCPUs (AMD EPYC, Intel Xeon).", "r²SCAN relaxation of the stack in our DFT code, 10 runs (388 atoms): 437 to 1,023 s each on 16 vCPUs (Intel Xeon).", "melt, quench and vibrations of the glass with PET-MAD, on its energy's gradient, 6 runs (121 atoms): 2,101 to 5,324 s each on 4 vCPUs (AMD EPYC, Intel Xeon).", "r²SCAN relaxation of the glass in our DFT code, 6 runs (121 atoms): 118 to 195 s each on 16 vCPUs (AMD EPYC, Intel Xeon).", "levels of the glass in our DFT code, once with HSE06 and twice with dielectric-dependent PBE0, 6 runs (121 atoms): 244 to 466 s each on 16 vCPUs (AMD EPYC, Intel Xeon)."]}